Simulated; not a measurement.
{"formula": "KPdF3", "space_group": "Pm-3m", "property": "band gap and magnetic moments under pressure", "method": {"name": "r²SCAN, from cells of slightly less and more volume with the shape and atoms relaxed, at 0 K", "program": "dft", "known_error": "In our tests of r²SCAN on nine mostly stiff crystals without moments, the gap's dE/d ln V was on average 1.0 eV from the measured one and its dE/dP 7 meV per GPa, though a soft crystal's error per GPa can be many times that, and those tests say nothing of a magnet's slopes."}, "notes": ["The remaining notes are on the crystal's structure and ground state.", "A real form can lie above another if it is made at high pressure or temperature. DFT can also misrank two forms, as r²SCAN puts rutile above anatase, and hcp Co above bcc.", "r²SCAN can choose the wrong magnetic order, or give one to a crystal that really has none."], "caution": "Some of these results are doubtful; see the notes after them.", "structure": {"cell": {"a": 4.265}, "sites": [["K", "1a", 0, 0, 0], ["Pd", "1b", 0.5, 0.5, 0.5], ["F", "3c", 0, 0.5, 0.5]], "relaxed_in": "r²SCAN", "starting_structure": "a calculated one from the Materials Project"}, "values": {"gap_slope_with_pressure_meV_per_GPa": -12.8, "gap_slope_with_log_volume_eV": 0.97, "least_direct_gap_slope_with_log_volume_eV": null, "log_moment_slope_with_log_volume": 0.42, "hydrostatic_bulk_modulus_GPa": 75.6}, "ground_state": {"method": "r²SCAN", "program": "dft", "energy_above_hull_meV_per_atom": 7, "band_gap_eV": 1.84, "magnetic_order": "antiferromagnetic"}, "notes_on_the_results": {"notes": ["With 2% less and more volume (steps of 0.02 in ln V), and the shape and atoms relaxed, in the same magnetic order, the pressure changes by +1.59 and −1.44 GPa, which is a bulk modulus of 75.6 GPa.", "The r²SCAN gap changes by −20 meV when squeezed and by +18 meV when stretched, so dE/d ln V is 0.97 eV and dE/dP is −12.8 meV per GPa.", "The least direct gap changes by +13 meV when squeezed and by −24 meV when stretched. Those make no single slope. The squeezed side alone gives a dE/d ln V of −0.67 eV and the stretched side −1.22, and neither counts as a result.", "The integral of the spin density's size, which is 0.31 μB per atom, changes by −0.87% when squeezed and by +0.82% when stretched, so d ln m/d ln V is 0.42.", "A slope of under 1 eV in the volume is within the method's error, so even its sign is unsure.", "The remaining notes are on the crystal's structure and ground state.", "The crystal lies 7 meV per atom above another structure of this formula, one from our own calculations in space group Pnma.", "Without a U, the gap in r²SCAN of a compound with moments on an open d shell can be several times too narrow."]}, "run_times": {"this_property": ["r²SCAN relaxation in a fixed cell, 3 runs (10 atoms, 6×6×6 k-mesh, spin-polarised, 1 step): 5 to 7 s each on 16 vCPUs (AMD EPYC), summing to 18 s.", "r²SCAN single point with band energies, 3 runs (10 atoms, 6×6×6 k-mesh, bands at 22 k-points, spin-polarised): 16 to 18 s each on 4 vCPUs (AMD EPYC), summing to 50 s.", "Together these used 8.1 vCPU-minutes."]}}